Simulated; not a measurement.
{"formula": "Na3YBr6", "space_group": "P2_1/c", "property": "electric field gradients and quadrupole couplings", "method": {"name": "r²SCAN+rVV10", "program": "dft", "known_error": "In our tests on 74 crystals, 83 quadrupole couplings of various elements lay typically 10% from the measured ones, and within 25% four times in five, though small ones can be far off."}, "notes": ["The gradients are for atoms at rest. Vzz is the tensor's principal value of largest size. A coupling is the size of eQVzz/h, for the isotope's tabulated quadrupole moment Q (Stone, IAEA, INDC(NDS)-0833, 2021). A site's number counts its element's sites in the structure's order.", "The remaining notes are on the crystal's structure and ground state.", "The gap of a halide in r²SCAN+rVV10 is typically 25 to 35% too narrow, by our tests."], "caution": "Some of these results are doubtful; see the notes after them.", "structure": {"cell": {"a": 7.046, "b": 7.655, "c": 12.649, "beta": 122.91}, "sites": [["Na", "2a", 0, 0, 0], ["Na", "4e", 0.204, 0.0972, 0.7435], ["Y", "2d", 0.5, 0, 0.5], ["Br", "4e", 0.1058, 0.1786, 0.4288], ["Br", "4e", 0.2575, 0.688, 0.423], ["Br", "4e", 0.4077, 0.0574, 0.2574]], "relaxed_in": "r²SCAN+rVV10", "starting_structure": "a calculated one from the Materials Project"}, "values": {"sites": {"Na1": {"Vzz_1e21_V_per_m2": 0.31, "asymmetry": 0.36, "isotope": "23Na", "quadrupole_coupling_size_MHz": 0.768, "highest_NQR_line_MHz": 0.392}, "Na2": {"Vzz_1e21_V_per_m2": -0.48, "asymmetry": 0.82, "isotope": "23Na", "quadrupole_coupling_size_MHz": 1.21, "highest_NQR_line_MHz": 0.67}, "Y": {"Vzz_1e21_V_per_m2": -1.12, "asymmetry": 0.46}, "Br1": {"Vzz_1e21_V_per_m2": 6.65, "asymmetry": 0.33, "Vzz_axis": "at 13° to its shortest bond (to Y)", "isotope": "79Br", "quadrupole_coupling_size_MHz": 49.7, "highest_NQR_line_MHz": 25.3}, "Br2": {"Vzz_1e21_V_per_m2": 9.42, "asymmetry": 0.38, "Vzz_axis": "towards a neighbouring Y", "isotope": "79Br", "quadrupole_coupling_size_MHz": 70.3, "highest_NQR_line_MHz": 36.0}, "Br3": {"Vzz_1e21_V_per_m2": -7.7, "asymmetry": 0.97, "isotope": "79Br", "quadrupole_coupling_size_MHz": 57.5, "highest_NQR_line_MHz": 33.0}}}, "ground_state": {"method": "r²SCAN+rVV10", "program": "dft", "energy_above_hull_meV_per_atom": 7, "magnetic_order": "none"}, "notes_on_the_results": {"notes": ["By Löwdin's projections, Br1's p orbital along the axis of Vzz holds 1.81 electrons, and the two across it 1.89 each on average; Br2's p orbital along the axis of Vzz holds 1.80 electrons, and the two across it 1.89 each on average; Br3's p orbital along the axis of Vzz holds 1.90 electrons, and the two across it 1.84 each on average. These counts move charge from anions to cations, so they compare only between sites with like neighbours, and to about 0.03 electron. In our tests an imbalance of under 0.2 electron followed the gradient poorly.", "Where the asymmetry is near 1, Vzz's sign and axis say little."]}, "run_times": {"this_property": ["r²SCAN+rVV10 single point with electric field gradients (20 atoms, 72 k-points): 11 s on 16 vCPUs (AMD EPYC).", "r²SCAN+rVV10 single point (20 atoms, 72 k-points): 17 s on 16 vCPUs (AMD EPYC).", "Together these used 7.5 vCPU-minutes."]}}